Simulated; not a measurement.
{"material": "amorphous SiO₂/largely crystalline HfO₂ with an oxide layer of 75% V and 25% La", "family": "dipole layers between amorphous silica and largely crystalline hafnia", "design": {"dopant": "La", "codopant": "V", "share": 75}, "added_cations_1e14_per_cm2": {"La": 1.81, "V": 5.44}, "method": "Learned potentials made this structure. NEP89 quenched the two films, and PET-MAD relaxed them, and then, with every mass set to 25 u, melted the middle of the stack at 5000 K, held it at 3200 K for 4.5 ps, cooled it to 1400 K in 9 ps and then to 100 K, and relaxed it. r²SCAN at 500 eV (PAW, Γ point, dipole correction) then relaxed it for up to 12 steps, towards 0.12 eV/Å. Atoms tagged 0 stayed where the potentials put them, and those tagged 2 moved as one body. The undoped stacks' and crystalline oxides' values were calculated beforehand in the DFT code, with the same PAW files. A threshold shift is the vacuum step of a blank, which is the same stack with a layer of HfO₂, less this stack's.", "check_against_measurements": "This method missed its check: for six elements, differences between mean shifts were 0.32 V off, where 0.25 was allowed and predicting no change gives 0.44. That supports a large change's direction, and not its size. The other quantities are unchecked. No measured shift was compared for V.", "limits": "There is no silicon channel, gate metal or fixed charge, and the layer was put at the interface by hand. The potentials have no explicit long-range electrostatics. PET-MAD's energies favour large dipoles more than r²SCAN's do, so it probably exaggerates differences between layers. The slab's free faces can set its gap. The melt's height is fixed by an assumed volume for each oxide, which the added thickness mostly repeats.", "note": "This is one small glass. Its step scatters from glass to glass by 0.6 to 1.2 V, depending on the layer, so only the mean of many is a prediction. A state's shares are as the DFT code divides it among the atoms, and another division would give other shares.", "zero_of_the_shifts": "The blank only adds HfO₂ to HfO₂, which should shift nothing, yet its vacuum step lies 0.26 ± 0.05 V from that of the stack with no layer, for an unknown cause. So the zero of these shifts is unsure by about that much, and those from the blank were mostly more negative than the measured ones.", "threshold_shift_of_all_cells_V": {"mean": -0.343, "standard_error": 0.073, "cells": 127, "mean_from_the_stack_with_no_layer": -0.077}, "r2SCAN": {"vacuum_step_hafnia_less_silica_eV": -1.231, "slab_gap_eV": 2.13, "highest_filled_state_shares": {"Si": 0.0, "O": 0.95, "Hf": 0.05, "V": 0.0, "La": 0.0}, "lowest_empty_state_shares": {"Si": 0.0, "O": 0.28, "Hf": 0.03, "V": 0.69, "La": 0.0}, "threshold_shift_V": -0.187, "largest_force_left_eV_per_angstrom": 0.044, "dopants": {"La": {"effective_coordination_number": 6.45, "oxygen_bond_angstrom": 2.448, "share_of_its_oxygens_on_Si": 0.14, "share_of_its_oxygens_on_Hf": 0.43}, "V": {"effective_coordination_number": 3.91, "oxygen_bond_angstrom": 1.71, "share_of_its_oxygens_on_Si": 0.3, "share_of_its_oxygens_on_Hf": 0.3}}, "Si_O_Si_bridges": 44, "oxygens_on_one_Si": 9, "O_O_bonds": 0}, "structure_from_the_learned_potentials": {"cell_angstrom": [10.5, 10.5, 30.0], "elements": "Si O O Si Si Si Si O O Si Si O Si O O O O O O Si O O Si O O O O Si O Si O Si O O O O O O Si O O O Si O Si O Si Si O Si O Si Si O O Si O O O O O O O Si O Si O O O O O O O O O Hf Hf Hf O O O Hf O Hf O Hf O Hf Hf Hf O O O Hf O O Hf Hf O O Hf Hf O O O Hf O O Hf O O Hf O O O O O Hf Hf O O Hf O O Hf O O Hf Hf O O O O O O O O O O O Hf O O O O O O O O O O O V O La O V O V O La V O O V O O O O V", "tags": "00011000001101010111011001100101111101110100111110001101111001001010101012121222221222212211211211212121112211121121212211221222211121121121112211111111111111111111111111", "positions_angstrom": [[0.76, 0.581, 5.961], [4.452, 4.374, 8.127], [8.65, 3.185, 6.85], [0.766, 2.255, 11.911], [10.048, 4.606, 10.613], [4.683, 7.5, 6.66], [5.706, 1.906, 6.053], [0.191, 9.733, 6.667], [2.17, 0.05, 5.308], [8.631, 1.666, 6.261], [6.265, 6.446, 10.612], [4.754, 6.976, 10.342], [9.533, 9.768, 7.81], [2.193, 3.666, 20.229], [4.379, 6.017, 6.047], [0.701, 3.498, 10.882], [1.183, 1.844, 6.886], [1.931, 10.311, 10.422], [8.836, 3.886, 14.775], [9.072, 3.343, 13.246], [5.341, 3.475, 5.788], [5.78, 10.408, 9.582], [5.251, 3.642, 11.417], [3.704, 10.429, 7.563], [3.813, 7.754, 8.016], [4.305, 0.13, 11.717], [0.122, 6.124, 10.779], [9.352, 4.511, 7.454], [2.787, 3.875, 6.15], [7.366, 4.635, 15.482], [4.206, 8.718, 5.67], [7.154, 0.82, 13.41], [10.138, 9.981, 9.256], [4.9, 3.682, 13.005], [2.231, 6.74, 20.303], [6.951, 10.485, 12.025], [7.197, 1.58, 5.51], [6.93, 7.201, 11.878], [3.258, 4.264, 9.222], [9.013, 4.31, 11.896], [8.646, 0.603, 7.503], [3.836, 3.872, 10.659], [1.56, 3.396, 7.097], [2.054, 3.38, 8.642], [3.397, 7.129, 9.477], [5.822, 9.147, 16.294], [0.991, 7.383, 11.339], [3.048, 0.812, 10.962], [2.252, 7.812, 10.394], [7.62, 7.162, 7.809], [9.89, 1.242, 5.267], [4.726, 0.668, 8.593], [5.758, 0.546, 11.095], [2.323, 1.826, 11.998], [8.622, 8.436, 7.806], [0.349, 10.114, 10.668], [7.174, 6.757, 9.309], [3.714, 1.438, 9.61], [6.22, 4.845, 10.932], [9.582, 4.357, 9.05], [0.354, 4.46, 6.818], [0.079, 8.728, 11.452], [4.675, 0.869, 5.333], [4.265, 4.461, 6.502], [10.378, 0.961, 11.436], [3.661, 10.243, 5.938], [2.634, 5.737, 9.228], [8.454, 5.859, 7.225], [1.523, 7.095, 12.85], [5.608, 1.663, 7.67], [5.897, 2.185, 11.055], [6.298, 7.531, 6.922], [10.248, 5.156, 21.061], [6.615, 1.65, 24.73], [5.446, 3.597, 19.016], [5.177, 1.649, 23.204], [6.816, 5.261, 18.465], [10.433, 5.144, 23.2], [6.29, 10.398, 22.918], [9.06, 5.143, 24.668], [3.764, 6.904, 22.725], [10.427, 1.649, 23.202], [8.964, 1.207, 16.596], [5.175, 8.65, 23.21], [3.762, 10.402, 22.722], [7.763, 10.398, 24.302], [9.022, 3.389, 22.717], [1.272, 8.515, 19.587], [7.765, 6.897, 24.303], [7.766, 3.394, 24.3], [10.404, 8.417, 21.028], [1.8, 10.409, 20.281], [3.804, 8.654, 24.682], [9.612, 3.043, 17.039], [5.644, 1.199, 13.93], [9.016, 6.899, 22.718], [6.421, 1.86, 18.996], [1.376, 1.802, 19.638], [1.363, 8.649, 24.73], [10.482, 6.853, 18.931], [2.513, 6.899, 24.307], [7.636, 10.255, 20.946], [6.298, 3.397, 22.909], [8.033, 3.008, 18.551], [7.658, 8.356, 20.915], [8.955, 3.367, 20.515], [1.049, 3.397, 22.909], [6.621, 5.145, 24.73], [1.107, 5.248, 19.53], [7.928, 6.914, 18.614], [6.345, 5.668, 16.431], [2.514, 3.397, 24.304], [3.185, 5.179, 15.306], [3.358, 8.715, 19.23], [1.042, 6.899, 22.916], [5.164, 6.435, 18.736], [1.04, 10.4, 22.916], [8.901, 6.895, 20.467], [2.51, 10.4, 24.306], [9.056, 8.649, 24.673], [6.027, 10.458, 19.68], [4.12, 3.364, 20.571], [3.806, 1.649, 24.679], [3.771, 3.395, 22.721], [4.217, 7.038, 20.406], [6.29, 6.9, 22.919], [1.369, 5.146, 24.73], [10.427, 8.65, 23.202], [5.182, 5.146, 23.206], [8.452, 4.808, 16.852], [10.421, 3.66, 18.883], [7.586, 1.869, 20.756], [9.012, 10.4, 22.716], [4.805, 5.187, 21.099], [0.638, 6.194, 15.533], [6.616, 8.648, 24.733], [3.421, 1.616, 19.33], [4.954, 8.699, 21.188], [1.363, 1.652, 24.731], [4.995, 1.666, 21.162], [3.959, 10.368, 20.398], [0.087, 8.638, 14.829], [3.809, 5.148, 24.675], [9.056, 1.644, 24.675], [0.423, 1.363, 17.951], [7.679, 10.412, 14.622], [8.298, 9.406, 17.133], [7.003, 5.275, 13.986], [2.625, 8.15, 15.364], [5.338, 7.415, 14.216], [8.011, 2.134, 13.071], [3.757, 2.494, 15.322], [1.801, 4.977, 16.151], [2.191, 5.46, 17.746], [4.496, 7.142, 16.436], [7.79, 5.064, 20.341], [6.824, 6.976, 13.654], [0.907, 3.518, 16.186], [7.019, 10.249, 16.271], [6.399, 3.3, 15.578], [9.227, 7.299, 16.704], [9.666, 0.047, 17.821], [8.009, 7.62, 14.631], [6.355, 1.061, 17.144], [1.292, 7.603, 14.546], [8.937, 0.097, 19.332], [0.292, 9.217, 17.851], [0.095, 2.747, 13.296], [10.431, 1.938, 21.03], [5.087, 2.754, 14.51]]}, "structure_after_r2SCAN": {"cell_angstrom": [10.5, 10.5, 30.0], "elements": "Si O O Si Si Si Si O O Si Si O Si O O O O O O Si O O Si O O O O Si O Si O Si O O O O O O Si O O O Si O Si O Si Si O Si O Si Si O O Si O O O O O O O Si O Si O O O O O O O O O Hf Hf Hf O O O Hf O Hf O Hf O Hf Hf Hf O O O Hf O O Hf Hf O O Hf Hf O O O Hf O O Hf O O Hf O O O O O Hf Hf O O Hf O O Hf O O Hf Hf O O O O O O O O O O O Hf O O O O O O O O O O O V O La O V O V O La V O O V O O O O V", "tags": "00011000001101010111011001100101111101110100111110001101111001001010101012121222221222212211211211212121112211121121212211221222211121121121112211111111111111111111111111", "positions_angstrom": [[0.76, 0.581, 5.961], [4.452, 4.374, 8.127], [8.65, 3.185, 6.85], [0.783, 2.286, 11.885], [10.089, 4.653, 10.586], [4.683, 7.5, 6.66], [5.706, 1.906, 6.053], [0.191, 9.733, 6.667], [2.17, 0.05, 5.308], [8.631, 1.666, 6.261], [6.269, 6.513, 10.604], [4.751, 7.04, 10.366], [9.533, 9.768, 7.81], [2.622, 4.122, 20.007], [4.379, 6.017, 6.047], [0.729, 3.534, 10.864], [1.183, 1.844, 6.886], [1.951, 10.333, 10.472], [8.981, 3.996, 14.764], [9.141, 3.451, 13.223], [5.341, 3.475, 5.788], [5.785, 10.44, 9.605], [5.272, 3.71, 11.419], [3.704, 10.429, 7.563], [3.813, 7.754, 8.016], [4.334, 0.201, 11.748], [0.16, 6.172, 10.72], [9.352, 4.511, 7.454], [2.787, 3.875, 6.15], [7.555, 4.912, 15.442], [4.206, 8.718, 5.67], [7.21, 0.999, 13.398], [10.17, 10.005, 9.238], [4.978, 3.793, 13.014], [2.628, 7.18, 20.095], [6.971, 10.607, 12.058], [7.197, 1.58, 5.51], [7.018, 7.333, 11.779], [3.264, 4.259, 9.227], [9.088, 4.425, 11.893], [8.646, 0.603, 7.503], [3.85, 3.884, 10.666], [1.56, 3.396, 7.097], [2.054, 3.38, 8.642], [3.406, 7.144, 9.468], [6.142, 9.435, 16.34], [1.018, 7.438, 11.263], [3.067, 0.848, 10.977], [2.224, 7.884, 10.267], [7.62, 7.162, 7.809], [9.89, 1.242, 5.267], [4.726, 0.668, 8.593], [5.775, 0.619, 11.103], [2.339, 1.871, 11.996], [8.622, 8.436, 7.806], [0.36, 10.148, 10.658], [7.158, 6.754, 9.285], [3.717, 1.45, 9.604], [6.231, 4.924, 10.947], [9.582, 4.357, 9.05], [0.354, 4.46, 6.818], [0.076, 8.756, 11.428], [4.675, 0.869, 5.333], [4.265, 4.461, 6.502], [10.384, 1.001, 11.41], [3.661, 10.243, 5.938], [2.659, 5.737, 9.266], [8.454, 5.859, 7.225], [1.666, 7.176, 12.731], [5.608, 1.663, 7.67], [5.907, 2.255, 11.045], [6.298, 7.531, 6.922], [10.7, 5.605, 20.873], [7.076, 2.105, 24.547], [5.886, 4.052, 18.88], [5.638, 2.104, 23.021], [7.149, 5.74, 18.362], [10.894, 5.599, 23.017], [6.751, 10.852, 22.734], [9.521, 5.598, 24.485], [4.225, 7.359, 22.542], [10.888, 2.103, 23.018], [9.384, 1.54, 16.389], [5.636, 9.105, 23.027], [4.223, 10.857, 22.539], [8.224, 10.852, 24.119], [9.483, 3.843, 22.534], [1.688, 8.969, 19.384], [8.226, 7.351, 24.12], [8.227, 3.848, 24.117], [10.854, 8.871, 20.842], [2.243, 10.865, 20.077], [4.265, 9.109, 24.499], [9.932, 3.413, 16.824], [5.745, 1.366, 14.035], [9.477, 7.353, 22.535], [6.825, 2.288, 18.901], [1.826, 2.247, 19.426], [1.824, 9.104, 24.546], [10.89, 7.301, 18.727], [2.974, 7.353, 24.124], [8.136, 10.686, 20.772], [6.76, 3.852, 22.726], [8.482, 3.319, 18.384], [8.107, 8.786, 20.779], [9.408, 3.796, 20.319], [1.51, 3.851, 22.726], [7.082, 5.599, 24.547], [1.512, 5.685, 19.306], [8.317, 7.351, 18.468], [6.55, 5.973, 16.358], [2.976, 3.851, 24.12], [3.494, 5.502, 15.033], [3.775, 9.154, 19.056], [1.503, 7.353, 22.733], [5.538, 6.917, 18.61], [1.501, 10.854, 22.733], [9.34, 7.33, 20.291], [2.972, 10.854, 24.123], [9.517, 9.103, 24.49], [6.491, 10.878, 19.555], [4.538, 3.826, 20.403], [4.267, 2.104, 24.496], [4.232, 3.85, 22.538], [4.597, 7.488, 20.282], [6.752, 7.354, 22.736], [1.83, 5.601, 24.546], [10.888, 9.104, 23.019], [5.643, 5.601, 23.022], [8.716, 5.207, 16.705], [10.816, 4.132, 18.659], [8.043, 2.299, 20.62], [9.473, 10.854, 22.532], [5.252, 5.64, 20.927], [0.977, 6.563, 15.454], [7.077, 9.102, 24.549], [3.879, 2.067, 19.149], [5.374, 9.147, 21.01], [1.824, 2.107, 24.548], [5.454, 2.135, 20.964], [4.4, 10.804, 20.216], [0.416, 8.972, 14.633], [4.27, 5.602, 24.491], [9.517, 2.098, 24.492], [0.817, 1.81, 17.769], [7.911, 10.664, 14.569], [8.679, 9.782, 17.057], [7.279, 5.541, 13.94], [2.977, 8.477, 15.063], [5.641, 7.714, 14.167], [7.99, 2.346, 13.007], [3.919, 2.765, 15.427], [2.167, 5.31, 15.954], [2.645, 5.843, 17.524], [4.741, 7.5, 16.349], [8.235, 5.479, 20.172], [7.088, 7.235, 13.557], [1.228, 3.886, 15.965], [7.334, 10.547, 16.247], [6.542, 3.61, 15.549], [9.558, 7.686, 16.52], [10.11, 0.465, 17.634], [8.323, 7.918, 14.441], [6.746, 1.415, 17.066], [1.592, 7.898, 14.364], [9.433, 0.492, 19.18], [0.752, 9.649, 17.624], [0.121, 2.773, 13.272], [10.909, 2.394, 20.835], [5.225, 2.964, 14.562]]}, "run_times": ["melt and quench of 2 cells with the learned potential PET-MAD, 64 runs (170 atoms): 3,049 to 9,246 s each on 4 vCPUs (AMD EPYC).", "r²SCAN relaxation, 128 runs (170 atoms): 120 to 1,245 s each on 16 vCPUs (AMD EPYC, Intel Xeon).", "HSE06 single point, 4 runs (170 atoms): 857 to 1,393 s each on 16 vCPUs (AMD EPYC, Intel Xeon)."]}